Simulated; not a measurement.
{"formula": "Na2TlAsCl6", "space_group": "R3", "property": "spin–orbit splittings at the band edges", "method": {"name": "r²SCAN with spin–orbit coupling", "program": "dft", "known_error": "In our tests on 11 semiconductors with no atom heavier than tellurium, r²SCAN's split-off energies were typically 5% under the measured ones (in Carrier and Wei, arXiv:cond-mat/0403409), while its gaps are usually too narrow, and its spin splittings have had only one test against measurement (Sakano et al., arXiv:1205.3005)."}, "notes": ["The bands, and so the gap, were made self-consistent with spin–orbit coupling, with no atom moved.", "Coordinates of k are in the reciprocal axes of the conventional cell.", "The remaining notes are on the crystal's structure and ground state.", "Without spin–orbit coupling, the gap in r²SCAN+rVV10 of a halide of Tl or Pb is typically about 10% too narrow.", "With spin–orbit coupling a gap in r²SCAN+rVV10 is usually too narrow, so it needn't be nearer the real one than the gap without."], "structure": {"cell": {"a": 6.958, "c": 18.95}, "sites": [["Na", "3a", 0, 0, 0], ["Na", "3a", 0, 0, 0.4752], ["Tl", "3a", 0, 0, 0.1919], ["As", "3a", 0, 0, 0.6686], ["Cl", "9b", 0.0034, 0.311, 0.7427], ["Cl", "9b", 0.0553, 0.7532, 0.5881]], "relaxed_in": "r²SCAN+rVV10", "starting_structure": "a calculated one from the Alexandria database"}, "values": {"r²SCAN_gap_without_the_coupling_eV": 3.21, "r²SCAN_gap_with_the_coupling_eV": 2.97, "valence_top_at": "Γ", "conduction_bottom_at": "near k = (0.11, −0.06, 0.17)", "valence_spin_splitting_meV": 0, "valence_spin_splitting_coefficient_α_eV_Å": 0.06, "conduction_spin_splitting_meV": 110, "conduction_spin_splitting_coefficient_α_eV_Å": 0.54}, "ground_state": {"method": "r²SCAN+rVV10", "program": "dft", "energy_above_hull_meV_per_atom": 68, "magnetic_order": "none"}, "notes_on_the_results": {"notes": ["Without the coupling, neither edge is a threefold level that lies clear of the other bands, so no split-off energy is given.", "Spins at the valence edge: the band's two branches lie within 1 meV of each other. Near Γ they part by 2αk, with a linear coefficient α of 0.06 eV Å across [0 0 1] and next to nothing along it. The spins mix Rashba's pattern with a radial one. Their component along any one axis makes up at most 50% of their squared length, with each direction of k weighted by its splitting squared. Rashba's pattern makes up 80% of the spins' squared length, with the same weights.", "Spins at the conduction edge: the band's two branches lie 112 meV apart. The edge lies 0.115 Å⁻¹ from Γ, where time reversal makes them meet, and 27 meV lower than the band there. Near Γ they part by 2αk, with a linear coefficient α of 0.54 eV Å in every direction. The spins keep mostly to one axis, along [0 0 1]. Their component along it makes up 97% of their squared length, with each direction of k weighted by its splitting squared. But the spin–orbit field that splits the branches keeps less to one axis than the spins do, since they follow it more fully along some axes than along others. The field's share, which is the largest α² over the sum of α² along α's three principal axes, is 35%, and counts as the overall share. Rashba's pattern makes up 2% of the spins' squared length, with the same weights."]}, "run_times": {"this_property": ["r²SCAN single point, 2 runs (10 atoms): 12 s (50 k-points) and 21 s (162 k-points) on 4 vCPUs (Intel Xeon).", "r²SCAN single point with band energies, 3 runs (10 atoms, 50 k-points): from 12 s (bands at 15 k-points) to 21 s (bands at 41 k-points) on 4 vCPUs (Intel Xeon), summing to 48 s.", "r²SCAN+SOC single point with band energies (10 atoms, 50 k-points, with a search for the band edges over many further k-points): 25 s on 16 vCPUs (Intel Xeon).", "Together these used 12 vCPU-minutes."]}}